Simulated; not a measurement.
{"series": "Core levels after adsorption of acetone on the close-packed faces of bare metals", "what_changes": "the metal", "about": "These values are gathered from the members' own records, and the series may have further members that aren't given here. A pair of members is compared in the methods that have both. The methods disagree on it if two put it in opposite orders, each by more than any stated margin, and it's otherwise too close to tell if one is within that margin. Signs are counted likewise. A percentage is null where the mean size is within the margin. Agreement between methods doesn't show that they're right.", "quantities": [{"quantity": "O 1s binding energy from the Fermi level, in eV", "methods_and_checks": ["Plane-wave PAW DFT in VASP 6.6.1, as the difference of total energies with and without a core hole, corrected on a surface for the hole's periodic images. Each functional takes the same structure, which r²SCAN+rVV10 in our DFT code relaxed, mostly from a learned potential's proposal. Each element's binding energies are tied to one measured line, so the functionals' agreement on their size shows little, and it's their changes between members that test them. The runs have a frozen core, and on our test molecules r²SCAN's 2p shifts of Al, Si, P and S were on average 6 to 7% larger than all-electron PySCF's, by up to 0.6 eV, and some metals' were off by as large a share or more. A small shift whose initial- and final-state parts nearly cancel can be off by a larger one. A member with unlike atoms of an element gives the sort that its note names. Unless the quantity names an element, that atom can be of another element from one member to the next, as the one that binds comes first. Outside metals each face has its own zero, its vacuum level, so a change of binding energy between faces includes that of their potentials, and spectra wouldn't show it as it stands. Members can differ in their site and coverage, and their own records have the known errors."], "members": [{"member": "bare Co(0001)", "note": "1s of O in acetone, bonded to C, and to 3 Co of the surface", "r²SCAN": 531.39, "RPBE": 531.46, "PBEsol": 531.66}, {"member": "bare Cu(111)", "note": "1s of O in acetone, bonded to C, and to Cu of the surface", "r²SCAN": 531.86, "RPBE": 531.72, "PBEsol": 531.86}, {"member": "bare Mo(110)", "note": "1s of O in acetone, bonded to C, and to 3 Mo of the surface", "r²SCAN": 531.79, "RPBE": 531.83, "PBEsol": 532.04}, {"member": "bare Ru(0001)", "note": "1s of O in acetone, bonded to C, and to 3 Ru of the surface", "r²SCAN": 531.54, "RPBE": 531.57, "PBEsol": 531.79}, {"member": "bare Rh(111)", "note": "1s of O in acetone, bonded to C, and to 2 Rh of the surface", "r²SCAN": 530.41, "RPBE": 530.5, "PBEsol": 530.69}, {"member": "bare W(110)", "note": "1s of O in acetone, bonded to C, and to 3 W of the surface; its sort is unchecked against measurements", "r²SCAN": 531.82, "RPBE": 531.87, "PBEsol": 532.07}, {"member": "bare Ir(111)", "note": "1s of O in acetone, bonded to C, and to Ir of the surface", "r²SCAN": 531.94, "RPBE": 531.85, "PBEsol": 531.98}], "agreement": {"margin": 0.1, "all methods": {"on_each_member's_sign": {"agree": 7, "disagree": 0}, "on_each_pair's_order": {"agree": 14, "disagree": 0, "too_close_to_tell": 7}}, "RPBE against r²SCAN": {"on_each_member's_sign": {"agree": 7, "disagree": 0}, "on_each_pair's_order": {"agree": 15, "disagree": 0, "too_close_to_tell": 6}, "mean_difference": 0.00714, "mean_absolute_difference_as_percent_of_the_mean_size": 0.0, "mean_absolute_difference_in_changes_between_members_as_percent_of_their_mean_size": 17.7}, "PBEsol against r²SCAN": {"on_each_member's_sign": {"agree": 7, "disagree": 0}, "on_each_pair's_order": {"agree": 14, "disagree": 0, "too_close_to_tell": 7}, "mean_difference": 0.191, "mean_absolute_difference_as_percent_of_the_mean_size": 0.0, "mean_absolute_difference_in_changes_between_members_as_percent_of_their_mean_size": 22.4}}}, {"quantity": "shift from free acetone's O bonded to C, in eV", "methods_and_checks": ["Plane-wave PAW DFT in VASP 6.6.1, as the difference of total energies with and without a core hole, corrected on a surface for the hole's periodic images. Each functional takes the same structure, which r²SCAN+rVV10 in our DFT code relaxed, mostly from a learned potential's proposal. Each element's binding energies are tied to one measured line, so the functionals' agreement on their size shows little, and it's their changes between members that test them. The runs have a frozen core, and on our test molecules r²SCAN's 2p shifts of Al, Si, P and S were on average 6 to 7% larger than all-electron PySCF's, by up to 0.6 eV, and some metals' were off by as large a share or more. A small shift whose initial- and final-state parts nearly cancel can be off by a larger one. A member with unlike atoms of an element gives the sort that its note names. Unless the quantity names an element, that atom can be of another element from one member to the next, as the one that binds comes first. Outside metals each face has its own zero, its vacuum level, so a change of binding energy between faces includes that of their potentials, and spectra wouldn't show it as it stands. Members can differ in their site and coverage, and their own records have the known errors."], "members": [{"member": "bare Co(0001)", "note": "1s of O in acetone, bonded to C, and to 3 Co of the surface; counted from free acetone's O bonded to C", "r²SCAN": -1.38, "RPBE": -1.51, "PBEsol": -1.12}, {"member": "bare Cu(111)", "note": "1s of O in acetone, bonded to C, and to Cu of the surface; counted from free acetone's O bonded to C", "r²SCAN": -1.07, "RPBE": -1.42, "PBEsol": -1.11}, {"member": "bare Mo(110)", "note": "1s of O in acetone, bonded to C, and to 3 Mo of the surface; counted from free acetone's O bonded to C", "r²SCAN": -1.35, "RPBE": -1.47, "PBEsol": -1.1}, {"member": "bare Ru(0001)", "note": "1s of O in acetone, bonded to C, and to 3 Ru of the surface; counted from free acetone's O bonded to C", "r²SCAN": -1.19, "RPBE": -1.31, "PBEsol": -0.93}, {"member": "bare Rh(111)", "note": "1s of O in acetone, bonded to C, and to 2 Rh of the surface; counted from free acetone's O bonded to C", "r²SCAN": -2.24, "RPBE": -2.29, "PBEsol": -1.9}, {"member": "bare W(110)", "note": "1s of O in acetone, bonded to C, and to 3 W of the surface; counted from free acetone's O bonded to C; its sort is unchecked against measurements", "r²SCAN": -1.05, "RPBE": -1.19, "PBEsol": -0.89}, {"member": "bare Ir(111)", "note": "1s of O in acetone, bonded to C, and to Ir of the surface; counted from free acetone's O bonded to C", "r²SCAN": -0.28, "RPBE": -0.55, "PBEsol": -0.26}], "agreement": {"margin": 0.1, "all methods": {"on_each_member's_sign": {"agree": 7, "disagree": 0}, "on_each_pair's_order": {"agree": 15, "disagree": 1, "too_close_to_tell": 5}}, "RPBE against r²SCAN": {"on_each_member's_sign": {"agree": 7, "disagree": 0}, "on_each_pair's_order": {"agree": 16, "disagree": 1, "too_close_to_tell": 4}, "mean_difference": -0.169, "mean_absolute_difference_as_percent_of_the_mean_size": 13.8, "mean_absolute_difference_in_changes_between_members_as_percent_of_their_mean_size": 17.9}, "PBEsol against r²SCAN": {"on_each_member's_sign": {"agree": 7, "disagree": 0}, "on_each_pair's_order": {"agree": 15, "disagree": 1, "too_close_to_tell": 5}, "mean_difference": 0.179, "mean_absolute_difference_as_percent_of_the_mean_size": 15.5, "mean_absolute_difference_in_changes_between_members_as_percent_of_their_mean_size": 25.2}}}, {"quantity": "C 1s binding energy from the Fermi level, in eV", "methods_and_checks": ["Plane-wave PAW DFT in VASP 6.6.1, as the difference of total energies with and without a core hole, corrected on a surface for the hole's periodic images. Each functional takes the same structure, which r²SCAN+rVV10 in our DFT code relaxed, mostly from a learned potential's proposal. Each element's binding energies are tied to one measured line, so the functionals' agreement on their size shows little, and it's their changes between members that test them. The runs have a frozen core, and on our test molecules r²SCAN's 2p shifts of Al, Si, P and S were on average 6 to 7% larger than all-electron PySCF's, by up to 0.6 eV, and some metals' were off by as large a share or more. A small shift whose initial- and final-state parts nearly cancel can be off by a larger one. A member with unlike atoms of an element gives the sort that its note names. Unless the quantity names an element, that atom can be of another element from one member to the next, as the one that binds comes first. Outside metals each face has its own zero, its vacuum level, so a change of binding energy between faces includes that of their potentials, and spectra wouldn't show it as it stands. Members can differ in their site and coverage, and their own records have the known errors."], "members": [{"member": "bare Co(0001)", "note": "1s of C in acetone, bonded to O and 2 C, and to Co of the surface", "r²SCAN": 284.95, "RPBE": 285.05, "PBEsol": 285.24}, {"member": "bare Cu(111)", "note": "1s of C in acetone, bonded to O and 2 C", "r²SCAN": 286.06, "RPBE": 285.88, "PBEsol": 286.06}, {"member": "bare Mo(110)", "note": "1s of C in acetone, bonded to O and 2 C, and to Mo of the surface", "r²SCAN": 285.11, "RPBE": 285.12, "PBEsol": 285.27}, {"member": "bare Ru(0001)", "note": "1s of C in acetone, bonded to O and 2 C, and to Ru of the surface", "r²SCAN": 285.19, "RPBE": 285.19, "PBEsol": 285.35}, {"member": "bare Rh(111)", "note": "1s of C in acetone, bonded to O and 2 C, and to Rh of the surface", "r²SCAN": 284.79, "RPBE": 284.84, "PBEsol": 284.99}, {"member": "bare W(110)", "note": "1s of C in acetone, bonded to O and 2 C, and to W of the surface; its sort is unchecked against measurements", "r²SCAN": 285.09, "RPBE": 285.12, "PBEsol": 285.27}, {"member": "bare Ir(111)", "note": "1s of C in acetone, bonded to O and 2 C", "r²SCAN": 285.96, "RPBE": 285.79, "PBEsol": 285.97}], "agreement": {"margin": 0.1, "all methods": {"on_each_member's_sign": {"agree": 7, "disagree": 0}, "on_each_pair's_order": {"agree": 15, "disagree": 0, "too_close_to_tell": 6}}, "RPBE against r²SCAN": {"on_each_member's_sign": {"agree": 7, "disagree": 0}, "on_each_pair's_order": {"agree": 15, "disagree": 0, "too_close_to_tell": 6}, "mean_difference": -0.0229, "mean_absolute_difference_as_percent_of_the_mean_size": 0.0, "mean_absolute_difference_in_changes_between_members_as_percent_of_their_mean_size": 22.1}, "PBEsol against r²SCAN": {"on_each_member's_sign": {"agree": 7, "disagree": 0}, "on_each_pair's_order": {"agree": 15, "disagree": 0, "too_close_to_tell": 6}, "mean_difference": 0.143, "mean_absolute_difference_as_percent_of_the_mean_size": 0.1, "mean_absolute_difference_in_changes_between_members_as_percent_of_their_mean_size": 21.4}}}, {"quantity": "shift from free acetone's C bonded to O and 2 C, in eV", "methods_and_checks": ["Plane-wave PAW DFT in VASP 6.6.1, as the difference of total energies with and without a core hole, corrected on a surface for the hole's periodic images. Each functional takes the same structure, which r²SCAN+rVV10 in our DFT code relaxed, mostly from a learned potential's proposal. Each element's binding energies are tied to one measured line, so the functionals' agreement on their size shows little, and it's their changes between members that test them. The runs have a frozen core, and on our test molecules r²SCAN's 2p shifts of Al, Si, P and S were on average 6 to 7% larger than all-electron PySCF's, by up to 0.6 eV, and some metals' were off by as large a share or more. A small shift whose initial- and final-state parts nearly cancel can be off by a larger one. A member with unlike atoms of an element gives the sort that its note names. Unless the quantity names an element, that atom can be of another element from one member to the next, as the one that binds comes first. Outside metals each face has its own zero, its vacuum level, so a change of binding energy between faces includes that of their potentials, and spectra wouldn't show it as it stands. Members can differ in their site and coverage, and their own records have the known errors."], "members": [{"member": "bare Co(0001)", "note": "1s of C in acetone, bonded to O and 2 C, and to Co of the surface; counted from free acetone's C bonded to O and 2 C", "r²SCAN": -3.74, "RPBE": -3.67, "PBEsol": -3.36}, {"member": "bare Cu(111)", "note": "1s of C in acetone, bonded to O and 2 C; counted from free acetone's C bonded to O and 2 C", "r²SCAN": -2.79, "RPBE": -3.01, "PBEsol": -2.71}, {"member": "bare Mo(110)", "note": "1s of C in acetone, bonded to O and 2 C, and to Mo of the surface; counted from free acetone's C bonded to O and 2 C", "r²SCAN": -3.96, "RPBE": -3.93, "PBEsol": -3.69}, {"member": "bare Ru(0001)", "note": "1s of C in acetone, bonded to O and 2 C, and to Ru of the surface; counted from free acetone's C bonded to O and 2 C", "r²SCAN": -3.47, "RPBE": -3.44, "PBEsol": -3.17}, {"member": "bare Rh(111)", "note": "1s of C in acetone, bonded to O and 2 C, and to Rh of the surface; counted from free acetone's C bonded to O and 2 C", "r²SCAN": -3.77, "RPBE": -3.69, "PBEsol": -3.42}, {"member": "bare W(110)", "note": "1s of C in acetone, bonded to O and 2 C, and to W of the surface; counted from free acetone's C bonded to O and 2 C; its sort is unchecked against measurements", "r²SCAN": -3.7, "RPBE": -3.7, "PBEsol": -3.51}, {"member": "bare Ir(111)", "note": "1s of C in acetone, bonded to O and 2 C; counted from free acetone's C bonded to O and 2 C", "r²SCAN": -2.17, "RPBE": -2.36, "PBEsol": -2.09}], "agreement": {"margin": 0.1, "all methods": {"on_each_member's_sign": {"agree": 7, "disagree": 0}, "on_each_pair's_order": {"agree": 18, "disagree": 0, "too_close_to_tell": 3}}, "RPBE against r²SCAN": {"on_each_member's_sign": {"agree": 7, "disagree": 0}, "on_each_pair's_order": {"agree": 18, "disagree": 0, "too_close_to_tell": 3}, "mean_difference": -0.0286, "mean_absolute_difference_as_percent_of_the_mean_size": 2.6, "mean_absolute_difference_in_changes_between_members_as_percent_of_their_mean_size": 19.1}, "PBEsol against r²SCAN": {"on_each_member's_sign": {"agree": 7, "disagree": 0}, "on_each_pair's_order": {"agree": 18, "disagree": 0, "too_close_to_tell": 3}, "mean_difference": 0.236, "mean_absolute_difference_as_percent_of_the_mean_size": 7.0, "mean_absolute_difference_in_changes_between_members_as_percent_of_their_mean_size": 20.4}}}, {"quantity": "shift from free acetone's C bonded to 3 H and C, in eV", "methods_and_checks": ["Plane-wave PAW DFT in VASP 6.6.1, as the difference of total energies with and without a core hole, corrected on a surface for the hole's periodic images. Each functional takes the same structure, which r²SCAN+rVV10 in our DFT code relaxed, mostly from a learned potential's proposal. Each element's binding energies are tied to one measured line, so the functionals' agreement on their size shows little, and it's their changes between members that test them. The runs have a frozen core, and on our test molecules r²SCAN's 2p shifts of Al, Si, P and S were on average 6 to 7% larger than all-electron PySCF's, by up to 0.6 eV, and some metals' were off by as large a share or more. A small shift whose initial- and final-state parts nearly cancel can be off by a larger one. A member with unlike atoms of an element gives the sort that its note names. Unless the quantity names an element, that atom can be of another element from one member to the next, as the one that binds comes first. Outside metals each face has its own zero, its vacuum level, so a change of binding energy between faces includes that of their potentials, and spectra wouldn't show it as it stands. Members can differ in their site and coverage, and their own records have the known errors."], "members": [{"member": "bare Co(0001)", "note": "1s of C in acetone, bonded to 3 H and C; counted from free acetone's C bonded to 3 H and C", "r²SCAN": -1.64, "RPBE": -1.78, "PBEsol": -1.59}, {"member": "bare Cu(111)", "note": "1s of C in acetone, bonded to 3 H and C; counted from free acetone's C bonded to 3 H and C", "r²SCAN": -1.03, "RPBE": -1.26, "PBEsol": -1.1}, {"member": "bare Mo(110)", "note": "1s of C in acetone, bonded to 3 H and C; the mean of 1 at -1.92 and 1 at -1.81 in r²SCAN; counted from free acetone's C bonded to 3 H and C", "r²SCAN": -1.87, "RPBE": -1.97, "PBEsol": -1.8}, {"member": "bare Ru(0001)", "note": "1s of C in acetone, bonded to 3 H and C; counted from free acetone's C bonded to 3 H and C", "r²SCAN": -1.67, "RPBE": -1.78, "PBEsol": -1.61}, {"member": "bare Rh(111)", "note": "1s of C in acetone, bonded to 3 H and C; counted from free acetone's C bonded to 3 H and C", "r²SCAN": -2.08, "RPBE": -2.14, "PBEsol": -1.96}, {"member": "bare W(110)", "note": "1s of C in acetone, bonded to 3 H and C; the mean of 1 at -1.74 and 1 at -1.61 in r²SCAN; counted from free acetone's C bonded to 3 H and C; its sort is unchecked against measurements", "r²SCAN": -1.68, "RPBE": -1.81, "PBEsol": -1.69}, {"member": "bare Ir(111)", "note": "1s of C in acetone, bonded to 3 H and C; counted from free acetone's C bonded to 3 H and C", "r²SCAN": -0.84, "RPBE": -1.02, "PBEsol": -0.87}], "agreement": {"margin": 0.1, "all methods": {"on_each_member's_sign": {"agree": 7, "disagree": 0}, "on_each_pair's_order": {"agree": 18, "disagree": 0, "too_close_to_tell": 3}}, "RPBE against r²SCAN": {"on_each_member's_sign": {"agree": 7, "disagree": 0}, "on_each_pair's_order": {"agree": 18, "disagree": 0, "too_close_to_tell": 3}, "mean_difference": -0.136, "mean_absolute_difference_as_percent_of_the_mean_size": 8.8, "mean_absolute_difference_in_changes_between_members_as_percent_of_their_mean_size": 12.9}, "PBEsol against r²SCAN": {"on_each_member's_sign": {"agree": 7, "disagree": 0}, "on_each_pair's_order": {"agree": 18, "disagree": 0, "too_close_to_tell": 3}, "mean_difference": 0.0271, "mean_absolute_difference_as_percent_of_the_mean_size": 3.8, "mean_absolute_difference_in_changes_between_members_as_percent_of_their_mean_size": 15.4}}}, {"quantity": "shift from the substrate's own line, of a surface atom that the species has changed, in eV", "methods_and_checks": ["Plane-wave PAW DFT in VASP 6.6.1, as the difference of total energies with and without a core hole, corrected on a surface for the hole's periodic images. Each functional takes the same structure, which r²SCAN+rVV10 in our DFT code relaxed, mostly from a learned potential's proposal. Each element's binding energies are tied to one measured line, so the functionals' agreement on their size shows little, and it's their changes between members that test them. The runs have a frozen core, and on our test molecules r²SCAN's 2p shifts of Al, Si, P and S were on average 6 to 7% larger than all-electron PySCF's, by up to 0.6 eV, and some metals' were off by as large a share or more. A small shift whose initial- and final-state parts nearly cancel can be off by a larger one. A member with unlike atoms of an element gives the sort that its note names. Unless the quantity names an element, that atom can be of another element from one member to the next, as the one that binds comes first. Outside metals each face has its own zero, its vacuum level, so a change of binding energy between faces includes that of their potentials, and spectra wouldn't show it as it stands. Members can differ in their site and coverage, and their own records have the known errors."], "members": [{"member": "bare Co(0001)", "note": "2p3/2 of surface Co bonded to 9 Co, and to C and O of the species; its own record has a doubt", "r²SCAN": -0.01, "RPBE": -0.02, "PBEsol": -0.04}, {"member": "bare Cu(111)", "note": "2p3/2 of surface Cu bonded to 9 Cu, and to O of the species", "r²SCAN": -0.34, "RPBE": -0.34, "PBEsol": -0.34}, {"member": "bare Mo(110)", "note": "3d5/2 of surface Mo bonded to 10 Mo, and to O of the species", "r²SCAN": -0.06, "RPBE": -0.08, "PBEsol": -0.07}, {"member": "bare Ru(0001)", "note": "3d5/2 of surface Ru bonded to 9 Ru, and to C and O of the species", "r²SCAN": -0.13, "RPBE": -0.12, "PBEsol": -0.12}, {"member": "bare Rh(111)", "note": "3d5/2 of surface Rh bonded to 9 Rh, and to C of the species", "r²SCAN": -0.25, "RPBE": -0.26, "PBEsol": -0.28}, {"member": "bare W(110)", "note": "4f7/2 of surface W bonded to 10 W, and to O of the species; its sort is unchecked against measurements", "r²SCAN": -0.06, "RPBE": -0.05, "PBEsol": -0.04}, {"member": "bare Ir(111)", "note": "4f7/2 of surface Ir bonded to 9 Ir, and to O of the species", "r²SCAN": -0.11, "RPBE": -0.12, "PBEsol": -0.1}], "agreement": {"margin": 0.1, "all methods": {"on_each_member's_sign": {"agree": 3, "disagree": 0, "too_close_to_tell": 4}, "on_each_pair's_order": {"agree": 10, "disagree": 0, "too_close_to_tell": 11}}, "RPBE against r²SCAN": {"on_each_member's_sign": {"agree": 4, "disagree": 0, "too_close_to_tell": 3}, "on_each_pair's_order": {"agree": 10, "disagree": 0, "too_close_to_tell": 11}, "mean_difference": -0.00429, "mean_absolute_difference_as_percent_of_the_mean_size": 7.3, "mean_absolute_difference_in_changes_between_members_as_percent_of_their_mean_size": 9.7}, "PBEsol against r²SCAN": {"on_each_member's_sign": {"agree": 3, "disagree": 0, "too_close_to_tell": 4}, "on_each_pair's_order": {"agree": 10, "disagree": 0, "too_close_to_tell": 11}, "mean_difference": -0.00429, "mean_absolute_difference_as_percent_of_the_mean_size": 11.5, "mean_absolute_difference_in_changes_between_members_as_percent_of_their_mean_size": 17.4}}}]}